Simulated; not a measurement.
{"formula": "CrSi2", "space_group": "P6_222", "property": "the cohesive energy", "method": {"name": "diffusion Monte Carlo on cohesion, starting from the crystal as relaxed in r²SCAN", "program": "QMCPACK 4.4.0; Quantum ESPRESSO 7.5", "as_run": ["QMCPACK calculated the energy by diffusion Monte Carlo, with the nodes of LDA's orbitals, for the structure that r²SCAN relaxed, and moved no atom."], "by_quantity": ["cohesive energy: diffusion Monte Carlo"], "in_general": "Fixed-node diffusion Monte Carlo on LDA's orbitals with ccECP pseudopotentials, extrapolated from two supercells and two time steps, without vibrations or spin–orbit coupling. In our tests this set-up missed twelve simple crystals' measurements without zero-point energy (Goldzak et al., 2022) by 0.05 eV per atom on average and 0.12 at most. r²SCAN's average was 0.06. This set-up missed some compounds of Ti or later groups' metals by up to 0.8. Quantum ESPRESSO gives the crystal's orbitals and size corrections, and QMCPACK its energy. The free atoms are QMCPACK's on PySCF's orbitals, or PySCF's alone for H, Li, Be, Na and Mg. Our own scripts extrapolate the energies.", "caveats": ["In our tests, compounds of V, Cr and Fe were bound too weakly, by up to 2.4 eV for each such atom, so the cohesive energy of CrSi₂ may be up to 0.80 eV per atom too low, beyond its error.", "The error is that of the walks' statistics and of the extrapolation from two supercells to an endless crystal, with an allowance for the fixed nodes and the pseudopotentials. That allowance, 0.06 eV per atom, mostly cancels between two forms of one formula. But a run scatters by about 0.02, or about its statistical error where that is larger, and such scatter doesn't cancel."]}, "notes": ["QMCPACK calculated the energy by diffusion Monte Carlo, with the nodes of LDA's orbitals, for the structure that r²SCAN relaxed, and moved no atom.", "The error is that of the walks' statistics and of the extrapolation from two supercells to an endless crystal, with an allowance for the fixed nodes and the pseudopotentials. That allowance, 0.06 eV per atom, mostly cancels between two forms of one formula. But a run scatters by about 0.02, or about its statistical error where that is larger, and such scatter doesn't cancel. The statistical error is a chosen aim, which longer walks would lower."], "caution": "Some of these results are doubtful; see the notes after them.", "structure": {"cell": {"a": 4.365, "c": 6.314}, "sites": [["Cr", "3c", 0.5, 0, 0], ["Si", "6i", 0.1662, 0.3324, 0]], "relaxed_in": "r²SCAN", "starting_structure": "a measured one from the Crystallography Open Database"}, "values": {"cohesive_energy_by_diffusion_Monte_Carlo_in_eV_per_atom": 4.29, "correction_by_diffusion_Monte_Carlo_to_the_cohesive_energy_in_eV_per_atom": null}, "notes_on_the_results": {"notes": ["Cohesive energy by diffusion Monte Carlo: 4.29 ± 0.08 eV per atom, from free atoms with the same pseudopotentials, without zero-point motion.", "r²SCAN itself gives 4.52 eV per atom. The difference, −0.23, doesn't count as a correction, since this set-up may have a larger error for such a compound.", "The walks were in supercells of 9 and 36 atoms at a time step of 0.025 Ha⁻¹, and in the smaller at 0.05 too. Their cohesive energies were first corrected in LDA, by +0.004 and +0.017 eV per atom for their k-points, and by −0.974 and −0.243 for their size, after Kwee, Zhang and Krakauer (2008). The extrapolation to an endless crystal then changes the larger's by −0.011, and that to no time step by +0.028. The walks' statistics alone give an error of 0.044. In our tests, compounds of V, Cr and Fe were bound too weakly, by up to 2.4 eV for each such atom, so the cohesive energy of CrSi₂ may be up to 0.80 eV per atom too low, beyond its error."], "on_the_method": {"uncertainty_of_the_calculation": {"cohesive energy": "0.08 eV per atom"}}}, "run_times": {"this_calculation": ["Quantum ESPRESSO, LDA ground states without and with the KZK finite-size correction (9 atoms, 144 k-points, 330 Ry cutoff): 4.2 min on 16 vCPUs (Intel Xeon)."]}}